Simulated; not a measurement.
{"formula": "BiI3", "space_group": "P-31m", "property": "point defect", "of": {"defect": "interstitial I"}, "method": {"name": "HSE06 supercell at one k-point, with the atoms held where r²SCAN+rVV10 left them after a search in PBEsol, and corrected for its size", "program": "VASP 6.6.1, with our DFT code for the band gap and the permittivities, and pydefect 0.10.1 for the correction"}, "notes": ["Charges from +1 to −1 were calculated, in a supercell of 48 atoms whose images lie 13.0 Å apart. There, at one mean-value k-point, away from Γ, VASP relaxed eleven defect structures with PBEsol, and then, with r²SCAN+rVV10, the best at each charge that the defect held. A relaxation stops, often at its first step in the second functional, once it is predicted to gain under 4 meV more in the first or 8 meV in the second, and that gain is counted. One that runs out of steps may have up to 50 meV left. The size correction (after Kumagai and Oba) uses a static permittivity of 6.0 to 17.3 by axis.", "Only the nearest neighbours are listed, so longer bonds may be left out.", "In such a compound of Bi, HSE06's gap may be too wide as well as too narrow, and the levels' depths err with it.", "The remaining notes are on the crystal's structure and ground state.", "Without spin–orbit coupling, the gap in r²SCAN+rVV10 of a compound of Pb, Bi or Po can be far wider than the real one, as it is in PbTe and Bi₂Te₃.", "With spin–orbit coupling a gap in r²SCAN+rVV10 is usually too narrow, so it needn't be nearer the real one than the gap without."], "caution": "Some of these results are doubtful; see the notes after them.", "structure": {"cell": {"a": 7.532, "c": 7.001}, "sites": [["Bi", "2c", "1/3", "2/3", 0], ["I", "6k", 0.3336, 0, 0.2572]], "relaxed_in": "r²SCAN+rVV10", "starting_structure": "a calculated one from the Materials Project"}, "values": {"host_band_gap_eV": 2.88, "stable_charges": [1, -1], "transition_levels": [{"charges": "+1/-1", "above_valence_band_eV": 1.57, "below_conduction_band_eV": 1.31}]}, "ground_state": {"method": "r²SCAN+rVV10", "program": "our DFT code", "energy_above_hull_meV_per_atom": 0, "magnetic_order": "none"}, "notes_on_the_results": {"notes": ["VASP then ran HSE06 on three of the defect's structures and on the perfect cell, with the atoms held. Those are the states that were stable in r²SCAN or might become so, and the hybrid hasn't tested any other charge. The valence-band top is the perfect cell's highest level, moved by r²SCAN's step from its k-point to the true top, and the gap of 2.9 eV is HSE06's by our DFT code. These values leave out spin–orbit coupling, which narrows the ground state's gap by 1.29 eV.", "As the Fermi level rises through the gap, the defect's charge goes from +1 to −1. (+1/−1) lies 1.57 eV above the valence-band top and 1.31 eV below the conduction-band bottom. It takes more than one electron at once (negative U), and there the charge 0 lies 0.19 eV higher.", "Counting from the valence-band top, the study from r²SCAN+rVV10's energies, in the same gap, has (+1/−1) at 1.55 eV.", "At a charge of −1, it has 2 Bi at 3.11 Å and 5 I at 3.52 to 3.72 Å, and one I atom has moved 1.4 Å away from it. At a charge of +1, it has 2 I at 2.89 to 2.98 Å, and one I atom has moved 1.2 Å away from it.", "At a charge of +1 at least one starting structure didn't settle, or rearranged the whole cell, and is left out."], "on_the_method": {"known_error": "This sort of defect wasn't checked systematically, but donors' levels deeper than 0.1 eV were 0.3 eV from measured ones on average, and anion vacancies' 0.5 eV."}}, "run_times": {"this_property": ["Our DFT code, r²SCAN single point, 2 runs (8 atoms): 8 s (36 k-points) and 12 s (150 k-points) on 4 vCPUs (AMD EPYC).", "Our DFT code, r²SCAN single point with band energies, 3 runs (8 atoms, 36 k-points): from 8 s (bands at 3 k-points) to 15 s (bands at 38 k-points) on 4 vCPUs (AMD EPYC), summing to 34 s.", "Our DFT code, HSE06 single point (8 atoms, 36 k-points): 43 s on 16 vCPUs (AMD EPYC).", "Our DFT code, r²SCAN single point with band energies (8 atoms, 4×4×4 k-mesh, bands at 4 k-points): 11 s on 4 vCPUs (AMD EPYC).", "Our DFT code, r²SCAN DFPT Γ-point phonons, permittivity and Born charges with their ground state (8 atoms, 4×4×4 k-mesh, further k-points of its own for the field's response): 37 s on 16 vCPUs (AMD EPYC).", "pydefect, finite-size charge corrections, 13 runs: 2 to 3 s each on 4 vCPUs (AMD EPYC), summing to 35 s.", "Its runs, timed or not, include those on the perfect crystal, and the semilocal search for the defect's structures."]}}